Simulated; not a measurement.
{"formula": "Zr2NiPd", "space_group": "Amm2", "property": "plasma frequency and Fermi velocity", "method": {"name": "r²SCAN", "program": "The DFT code and BoltzTraP2 26.3.1", "known_error": "In our tests on 28 metals, its plasma frequencies missed the measured ones by 13% in the median and were mostly too high, most of all in the magnets Fe and FeSn, at 1.7 and 2.6 times the measured."}, "notes": ["BoltzTraP2 interpolated the bands from 1190 irreducible k-points. The sums over the Fermi surface are at 300 K, without spin–orbit coupling. The plasma frequency is Drude's, unscreened. All electrons are taken to have one mean free path λ, which isn't calculated. Correlations that make electrons heavier are left out."], "structure": {"cell": {"a": 4.178, "b": 3.347, "c": 10.22}, "sites": [["Zr", "2a", 0, 0, 0], ["Zr", "2b", 0.5, 0, 0.2816], ["Ni", "2a", 0, 0, 0.7332], ["Pd", "2b", 0.5, 0, 0.5594]], "relaxed_in": "r²SCAN", "starting_structure": "a calculated one from the Open Quantum Materials Database"}, "values": {"plasma_frequency_eV": 3.57, "rms_fermi_velocity_1e5_m_per_s": 4.1, "resistivity_times_mean_free_path_1e-16_ohm_m2": 16.6, "lowest_plasma_frequency_eV": 3.16, "highest_plasma_frequency_eV": 3.98, "resistivity_times_mean_free_path_along_best_axis_1e-16_ohm_m2": 13.1, "resistivity_times_mean_free_path_along_worst_axis_1e-16_ohm_m2": 21.6}, "ground_state": {"method": "r²SCAN", "program": "dft", "energy_above_hull_meV_per_atom": 28, "magnetic_order": "none"}, "notes_on_the_results": {"notes": ["The plasma frequency is 3.98 eV along b, 3.53 along c and 3.16 along a, with a root mean square of 3.57. On their own k-mesh, these sums have 0.52 states per eV and atom at the Fermi level.", "The resistivity times λ is 13.1 × 10⁻¹⁶ Ω m² along b, 17.2 along c and 21.6 along a, with a harmonic mean of 16.6."]}, "run_times": {"this_property": ["r²SCAN single point with band energies, 4 runs (4 atoms, 576 k-points): from 18 s (bands at 192 k-points) to 31 s (bands at 478 k-points) on 4 vCPUs (AMD EPYC), summing to 1.7 min.", "r²SCAN single point with band energies (4 atoms, 576 k-points, bands at 1,190 k-points): 16 s on 16 vCPUs (AMD EPYC).", "BoltzTraP2, band interpolation and Boltzmann transport, 3 runs (4 atoms, 4 bands): from 5 s (192 irreducible k-points) to 11 s (1,190 irreducible k-points) on 4 vCPUs (AMD EPYC), summing to 22 s.", "Together these used 13 vCPU-minutes."]}}